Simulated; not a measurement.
{"series": "O on the dangling bonds in a stack of SiO₂ on strained Si₀.₇₅Ge₀.₂₅(110)", "what_changes": "the site", "about": "These values are gathered from the members' own records, and the series may have further members that aren't given here. A pair of members is compared in the methods that have both. The methods disagree on it if two put it in opposite orders, each by more than any stated margin, and it's otherwise too close to tell if one is within that margin. Signs are counted likewise. A percentage is null where the mean size is within the margin. Agreement between methods doesn't show that they're right.", "quantities": [{"quantity": "the binding energy against the free atoms or radicals, in eV, with the Fermi level at mid-gap in Si₀.₇₅Ge₀.₂₅", "methods_and_checks": ["Plane-wave PAW DFT, with waves that fade out about a cutoff of 510 eV and end at 561, the one k-point (¼, ¼, ¼) and 0.01 eV of Gaussian smearing. The meta-GGA r²SCAN and the screened hybrid HSE06 each relaxed all the atoms, at a fixed lattice. The learned potential PET-MAD proposed the forms. Each defect is in its lowest held charge, and a group such as OH is whole unless a note says otherwise. A layer's band edges are calculated apart, in the same functional on a k-mesh, and lined up by the potential at its inner atoms. They are the bulk material's, and lack a thin layer's confinement, though a monolayer's are those of the lone sheet. A crystal's have r²SCAN's shift from spin–orbit coupling, which nothing else has, and a glass's lie in the tails of its bands. Against 10 measured activation energies of H₂'s reaction with dangling bonds and of the H's loss, with zero-point terms, HSE06 was 0.35 eV off on average (16% of their size). That missed our marks, but beat predicting no change between like cases. The others' mean misses were: HISS 0.36 eV (17%), r²SCAN 0.39 eV (18%). At the Si and Ge of a channel, its barriers counted from H₂ in the gas were on average 0.33 eV too low (21%), and its energies to free an H atom 0.48 eV too high (18%). Some of the measured barriers count from H₂ dissolved in the oxide, which could move that first error by 0.1 eV (6%) either way. Those are all in Si, SiGe, SiC or SiO₂, and no other material's, passivant's or step's energy was checked. r²SCAN's anharmonic X–H stretches were on average 2.6% from 12 measured ones, some of them on free surfaces. That failed our check, as it did no better between like cases than predicting no change. Against 10 measured levels of dangling bonds at Si and SiC under SiO₂, HSE06 was 0.58 eV off on average (28% of the gap). That failed our check, as it did no better between like cases than predicting no change. On Si its +1/0 levels were on average 0.31 eV too low (28%), and its 0/−1 levels 0.13 eV too high (12%). On SiC those of a C adatom over a second-layer C, which may not be the measured centre, were 2.01 eV too high (62%). Against 46 measured levels of main-group defects in bulk crystals, placed in the middle of such stacks' channels, HSE06 gave a value for 43, and was 0.13 eV off on average (7% of the gap). That missed our marks, but beat predicting no change between like cases. Against 24 measured levels of transition metals placed likewise, HSE06 was 0.18 eV off on average (13% of the gap). That passed our check. Against 9 measured levels in insulators, which are less surely assigned, HSE06 gave a value for 7, and was 0.54 eV off on average (8% of the insulator's calculated gap), mostly too low. That missed our marks, but beat predicting no change between like cases. Against 36 measured valence offsets at insulators, HSE06 was 0.73 eV off on average (36% of their size), mostly too low. That missed our marks, but beat predicting no change between like cases. HSE06's isotropic hyperfine couplings were a median of 22% from 9 measured ones. That missed our marks, but beat predicting no change between like cases."], "members": [{"member": "a dangling bond on Si, backed by three O, at H127, 4.3 Å into the amorphous SiO₂ from interface 2, strained Si₀.₇₅Ge₀.₂₅(110) under SiO₂", "note": "At mid-gap HSE06 has the charge +1 when bare, and −1 with the passivant. The stack was built round an H atom at this site, so a larger passivant may have less room than one that was there as the insulator grew. Bare: In r²SCAN the search found a lower electronic state for charge −1, whose energy is given without a relaxation of its own.", "HSE06": 5.56, "HISS": 5.42, "r²SCAN": 6.02}, {"member": "a dangling bond on Si, backed by three Si (a centre of the Pb family), at H124, 0.8 Å into the Si₀.₇₅Ge₀.₂₅ from interface 2, strained Si₀.₇₅Ge₀.₂₅(110) under SiO₂", "note": "The stack was built round an H atom at this site, so a larger passivant may have less room than one that was there as the insulator grew. In HSE06 the passivant isn't only a cap, as it also bonds to other atoms: in charge +1 and 0, Si4; in charge −1, Si135. Such a charge's energies aren't those of one bond. With the passivant: In HSE06's charge +1 and 0 every held start rebonded, so that the defect left the site at which it was made, or spread into the glass. A level to a charge that stayed includes that rearrangement, which needn't be undone when the carrier returns. With the passivant: In r²SCAN charge −1 lies 0.26 eV lower, by its relaxation alone, once the defect has moved to a site nearby, which isn't counted here.", "HSE06": 5.73, "HISS": 5.82, "r²SCAN": 6.03}, {"member": "a dangling bond on Si, backed by two O and one Si, at H123, 1.4 Å into the amorphous SiO₂ from interface 1, strained Si₀.₇₅Ge₀.₂₅(110) under SiO₂", "note": "At mid-gap HSE06 has the charge 0 when bare, and −1 with the passivant. The stack was built round an H atom at this site, so a larger passivant may have less room than one that was there as the insulator grew. In HSE06 the passivant isn't only a cap, as it also bonds to other atoms: in charge −1, Si130. Such a charge's energies aren't those of one bond.", "HSE06": 7.6, "HISS": 7.71, "r²SCAN": 7.9}], "agreement": {"margin": 0.05, "all methods": {"on_each_member's_sign": {"agree": 3, "disagree": 0}, "on_each_pair's_order": {"agree": 2, "disagree": 0, "too_close_to_tell": 1}}, "HISS against HSE06": {"on_each_member's_sign": {"agree": 3, "disagree": 0}, "on_each_pair's_order": {"agree": 3, "disagree": 0}, "mean_difference": 0.02, "mean_absolute_difference_as_percent_of_the_mean_size": 1.8, "mean_absolute_difference_in_changes_between_members_as_percent_of_their_mean_size": 12.3}, "r²SCAN against HSE06": {"on_each_member's_sign": {"agree": 3, "disagree": 0}, "on_each_pair's_order": {"agree": 2, "disagree": 0, "too_close_to_tell": 1}, "mean_difference": 0.353, "mean_absolute_difference_as_percent_of_the_mean_size": 5.6, "mean_absolute_difference_in_changes_between_members_as_percent_of_their_mean_size": 7.8}}}, {"quantity": "the energy that passivation takes up, in eV, with atoms exchanged with their elements and the Fermi level at mid-gap in Si₀.₇₅Ge₀.₂₅", "methods_and_checks": ["Plane-wave PAW DFT, with waves that fade out about a cutoff of 510 eV and end at 561, the one k-point (¼, ¼, ¼) and 0.01 eV of Gaussian smearing. The meta-GGA r²SCAN and the screened hybrid HSE06 each relaxed all the atoms, at a fixed lattice. The learned potential PET-MAD proposed the forms. Each defect is in its lowest held charge, and a group such as OH is whole unless a note says otherwise. A layer's band edges are calculated apart, in the same functional on a k-mesh, and lined up by the potential at its inner atoms. They are the bulk material's, and lack a thin layer's confinement, though a monolayer's are those of the lone sheet. A crystal's have r²SCAN's shift from spin–orbit coupling, which nothing else has, and a glass's lie in the tails of its bands. Against 10 measured activation energies of H₂'s reaction with dangling bonds and of the H's loss, with zero-point terms, HSE06 was 0.35 eV off on average (16% of their size). That missed our marks, but beat predicting no change between like cases. The others' mean misses were: HISS 0.36 eV (17%), r²SCAN 0.39 eV (18%). At the Si and Ge of a channel, its barriers counted from H₂ in the gas were on average 0.33 eV too low (21%), and its energies to free an H atom 0.48 eV too high (18%). Some of the measured barriers count from H₂ dissolved in the oxide, which could move that first error by 0.1 eV (6%) either way. Those are all in Si, SiGe, SiC or SiO₂, and no other material's, passivant's or step's energy was checked. r²SCAN's anharmonic X–H stretches were on average 2.6% from 12 measured ones, some of them on free surfaces. That failed our check, as it did no better between like cases than predicting no change. Against 10 measured levels of dangling bonds at Si and SiC under SiO₂, HSE06 was 0.58 eV off on average (28% of the gap). That failed our check, as it did no better between like cases than predicting no change. On Si its +1/0 levels were on average 0.31 eV too low (28%), and its 0/−1 levels 0.13 eV too high (12%). On SiC those of a C adatom over a second-layer C, which may not be the measured centre, were 2.01 eV too high (62%). Against 46 measured levels of main-group defects in bulk crystals, placed in the middle of such stacks' channels, HSE06 gave a value for 43, and was 0.13 eV off on average (7% of the gap). That missed our marks, but beat predicting no change between like cases. Against 24 measured levels of transition metals placed likewise, HSE06 was 0.18 eV off on average (13% of the gap). That passed our check. Against 9 measured levels in insulators, which are less surely assigned, HSE06 gave a value for 7, and was 0.54 eV off on average (8% of the insulator's calculated gap), mostly too low. That missed our marks, but beat predicting no change between like cases. Against 36 measured valence offsets at insulators, HSE06 was 0.73 eV off on average (36% of their size), mostly too low. That missed our marks, but beat predicting no change between like cases. HSE06's isotropic hyperfine couplings were a median of 22% from 9 measured ones. That missed our marks, but beat predicting no change between like cases."], "members": [{"member": "a dangling bond on Si, backed by three O, at H127, 4.3 Å into the amorphous SiO₂ from interface 2, strained Si₀.₇₅Ge₀.₂₅(110) under SiO₂", "note": "At mid-gap HSE06 has the charge +1 when bare, and −1 with the passivant. The stack was built round an H atom at this site, so a larger passivant may have less room than one that was there as the insulator grew. Bare: In r²SCAN the search found a lower electronic state for charge −1, whose energy is given without a relaxation of its own.", "HSE06": -2.84, "HISS": -2.89, "r²SCAN": -3.19}, {"member": "a dangling bond on Si, backed by three Si (a centre of the Pb family), at H124, 0.8 Å into the Si₀.₇₅Ge₀.₂₅ from interface 2, strained Si₀.₇₅Ge₀.₂₅(110) under SiO₂", "note": "The stack was built round an H atom at this site, so a larger passivant may have less room than one that was there as the insulator grew. In HSE06 the passivant isn't only a cap, as it also bonds to other atoms: in charge +1 and 0, Si4; in charge −1, Si135. Such a charge's energies aren't those of one bond. With the passivant: In HSE06's charge +1 and 0 every held start rebonded, so that the defect left the site at which it was made, or spread into the glass. A level to a charge that stayed includes that rearrangement, which needn't be undone when the carrier returns. With the passivant: In r²SCAN charge −1 lies 0.26 eV lower, by its relaxation alone, once the defect has moved to a site nearby, which isn't counted here.", "HSE06": -3.02, "HISS": -3.29, "r²SCAN": -3.2}, {"member": "a dangling bond on Si, backed by two O and one Si, at H123, 1.4 Å into the amorphous SiO₂ from interface 1, strained Si₀.₇₅Ge₀.₂₅(110) under SiO₂", "note": "At mid-gap HSE06 has the charge 0 when bare, and −1 with the passivant. The stack was built round an H atom at this site, so a larger passivant may have less room than one that was there as the insulator grew. In HSE06 the passivant isn't only a cap, as it also bonds to other atoms: in charge −1, Si130. Such a charge's energies aren't those of one bond.", "HSE06": -4.89, "HISS": -5.18, "r²SCAN": -5.07}], "agreement": {"margin": 0.05, "all methods": {"on_each_member's_sign": {"agree": 3, "disagree": 0}, "on_each_pair's_order": {"agree": 2, "disagree": 0, "too_close_to_tell": 1}}, "HISS against HSE06": {"on_each_member's_sign": {"agree": 3, "disagree": 0}, "on_each_pair's_order": {"agree": 3, "disagree": 0}, "mean_difference": -0.203, "mean_absolute_difference_as_percent_of_the_mean_size": 5.7, "mean_absolute_difference_in_changes_between_members_as_percent_of_their_mean_size": 11.7}, "r²SCAN against HSE06": {"on_each_member's_sign": {"agree": 3, "disagree": 0}, "on_each_pair's_order": {"agree": 2, "disagree": 0, "too_close_to_tell": 1}, "mean_difference": -0.237, "mean_absolute_difference_as_percent_of_the_mean_size": 6.6, "mean_absolute_difference_in_changes_between_members_as_percent_of_their_mean_size": 8.3}}}, {"quantity": "the level 0/−1 with the passivant, in eV over the valence edge of Si₀.₇₅Ge₀.₂₅", "methods_and_checks": ["Plane-wave PAW DFT, with waves that fade out about a cutoff of 510 eV and end at 561, the one k-point (¼, ¼, ¼) and 0.01 eV of Gaussian smearing. The meta-GGA r²SCAN and the screened hybrid HSE06 each relaxed all the atoms, at a fixed lattice. The learned potential PET-MAD proposed the forms. Each defect is in its lowest held charge, and a group such as OH is whole unless a note says otherwise. A layer's band edges are calculated apart, in the same functional on a k-mesh, and lined up by the potential at its inner atoms. They are the bulk material's, and lack a thin layer's confinement, though a monolayer's are those of the lone sheet. A crystal's have r²SCAN's shift from spin–orbit coupling, which nothing else has, and a glass's lie in the tails of its bands. Against 10 measured activation energies of H₂'s reaction with dangling bonds and of the H's loss, with zero-point terms, HSE06 was 0.35 eV off on average (16% of their size). That missed our marks, but beat predicting no change between like cases. The others' mean misses were: HISS 0.36 eV (17%), r²SCAN 0.39 eV (18%). At the Si and Ge of a channel, its barriers counted from H₂ in the gas were on average 0.33 eV too low (21%), and its energies to free an H atom 0.48 eV too high (18%). Some of the measured barriers count from H₂ dissolved in the oxide, which could move that first error by 0.1 eV (6%) either way. Those are all in Si, SiGe, SiC or SiO₂, and no other material's, passivant's or step's energy was checked. r²SCAN's anharmonic X–H stretches were on average 2.6% from 12 measured ones, some of them on free surfaces. That failed our check, as it did no better between like cases than predicting no change. Against 10 measured levels of dangling bonds at Si and SiC under SiO₂, HSE06 was 0.58 eV off on average (28% of the gap). That failed our check, as it did no better between like cases than predicting no change. On Si its +1/0 levels were on average 0.31 eV too low (28%), and its 0/−1 levels 0.13 eV too high (12%). On SiC those of a C adatom over a second-layer C, which may not be the measured centre, were 2.01 eV too high (62%). Against 46 measured levels of main-group defects in bulk crystals, placed in the middle of such stacks' channels, HSE06 gave a value for 43, and was 0.13 eV off on average (7% of the gap). That missed our marks, but beat predicting no change between like cases. Against 24 measured levels of transition metals placed likewise, HSE06 was 0.18 eV off on average (13% of the gap). That passed our check. Against 9 measured levels in insulators, which are less surely assigned, HSE06 gave a value for 7, and was 0.54 eV off on average (8% of the insulator's calculated gap), mostly too low. That missed our marks, but beat predicting no change between like cases. Against 36 measured valence offsets at insulators, HSE06 was 0.73 eV off on average (36% of their size), mostly too low. That missed our marks, but beat predicting no change between like cases. HSE06's isotropic hyperfine couplings were a median of 22% from 9 measured ones. That missed our marks, but beat predicting no change between like cases."], "members": [{"member": "a dangling bond on Si, backed by three O, at H127, 4.3 Å into the amorphous SiO₂ from interface 2, strained Si₀.₇₅Ge₀.₂₅(110) under SiO₂", "note": "The stack was built round an H atom at this site, so a larger passivant may have less room than one that was there as the insulator grew. Bare: In r²SCAN the search found a lower electronic state for charge −1, whose energy is given without a relaxation of its own.", "HSE06": -0.27, "HISS": -0.01, "TASK": -0.64}, {"member": "a dangling bond on Si, backed by three Si (a centre of the Pb family), at H124, 0.8 Å into the Si₀.₇₅Ge₀.₂₅ from interface 2, strained Si₀.₇₅Ge₀.₂₅(110) under SiO₂", "note": "The stack was built round an H atom at this site, so a larger passivant may have less room than one that was there as the insulator grew. In HSE06 the passivant isn't only a cap, as it also bonds to other atoms: in charge +1 and 0, Si4; in charge −1, Si135. Such a charge's energies aren't those of one bond. With the passivant: In HSE06's charge +1 and 0 every held start rebonded, so that the defect left the site at which it was made, or spread into the glass. A level to a charge that stayed includes that rearrangement, which needn't be undone when the carrier returns. With the passivant: In r²SCAN charge −1 lies 0.26 eV lower, by its relaxation alone, once the defect has moved to a site nearby, which isn't counted here.", "HSE06": 1.4, "HISS": 1.76, "TASK": 1.18, "r²SCAN": 1.14}], "agreement": {"margin": 0.05, "HISS against HSE06": {"on_each_member's_sign": {"agree": 1, "disagree": 0, "too_close_to_tell": 1}, "on_each_pair's_order": {"agree": 1, "disagree": 0}, "mean_difference": 0.31, "mean_absolute_difference_as_percent_of_the_mean_size": 37.1, "mean_absolute_difference_in_changes_between_members_as_percent_of_their_mean_size": 6.0}, "TASK against HSE06": {"on_each_member's_sign": {"agree": 2, "disagree": 0}, "on_each_pair's_order": {"agree": 1, "disagree": 0}, "mean_difference": -0.295, "mean_absolute_difference_as_percent_of_the_mean_size": 35.3, "mean_absolute_difference_in_changes_between_members_as_percent_of_their_mean_size": 9.0}}}]}